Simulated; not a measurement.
{"formula": "Pd6GeSb", "space_group": "P4/mmm", "property": "plasma frequency and Fermi velocity", "method": {"name": "r²SCAN", "program": "The DFT code and BoltzTraP2 26.3.1", "known_error": "In our tests on 28 metals, its plasma frequencies missed the measured ones by 13% in the median and were mostly too high, most of all in the magnets Fe and FeSn, at 1.7 and 2.6 times the measured."}, "notes": ["BoltzTraP2 interpolated the bands from 1014 irreducible k-points. The sums over the Fermi surface are at 300 K, without spin–orbit coupling. The plasma frequency is Drude's, unscreened. All electrons are taken to have one mean free path λ, which isn't calculated. Correlations that make electrons heavier are left out."], "values": {"plasma_frequency_eV": 3.67, "rms_fermi_velocity_1e5_m_per_s": 4.57, "resistivity_times_mean_free_path_1e-16_ohm_m2": 17.8, "lowest_plasma_frequency_eV": 3.49, "highest_plasma_frequency_eV": 3.76, "resistivity_times_mean_free_path_along_best_axis_1e-16_ohm_m2": 16.6, "resistivity_times_mean_free_path_along_worst_axis_1e-16_ohm_m2": 20.8}, "structure": {"cell": {"a": 3.972, "c": 7.873}, "sites": [["Pd", "1a", 0, 0, 0], ["Pd", "1b", 0, 0, 0.5], ["Pd", "4i", 0, 0.5, 0.2413], ["Ge", "1c", 0.5, 0.5, 0], ["Sb", "1d", 0.5, 0.5, 0.5]], "relaxed_in": "r²SCAN", "starting_structure": "a calculated one from the Alexandria database"}, "ground_state": {"method": "r²SCAN", "program": "dft", "energy_above_hull_meV_per_atom": 83, "magnetic_order": "none"}, "notes_on_the_results": {"notes": ["The plasma frequency is 3.76 eV in the ab plane and 3.49 along c, with a root mean square of 3.67. On their own k-mesh, these sums have 0.38 states per eV and atom at the Fermi level.", "The resistivity times λ is 16.6 × 10⁻¹⁶ Ω m² in the ab plane and 20.8 along c, with a harmonic mean of 17.8."]}, "run_times": {"this_property": ["r²SCAN single point with band energies, 2 runs (8 atoms, 384 k-points): 14 s (bands at 72 k-points) and 26 s (bands at 165 k-points) on 4 vCPUs (AMD EPYC).", "r²SCAN single point with band energies, 5 runs (8 atoms, 384 k-points): from 8 s (bands at 400 k-points) to 15 s (bands at 1,014 k-points) on 16 vCPUs, summing to 64 s.", "BoltzTraP2, band interpolation and Boltzmann transport, 4 runs (8 atoms, 6 bands): from 7 s (72 irreducible k-points) to 16 s (1,014 irreducible k-points) on 4 vCPUs (AMD EPYC), summing to 38 s.", "Together these used 22 vCPU-minutes."]}}